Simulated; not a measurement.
{"material": "amorphous Mg₀.₈Ga₀.₂O₁.₁ on Si", "family": "amorphous insulators on silicon, germanium and other cubic channels", "design": {"channel": "Si", "host": "Mg", "guest": "Ga", "share": 0.2, "nitrogen": 0}, "what": "one cell of amorphous Mg₀.₈Ga₀.₂O₁.₁", "formula": "Ga12Mg48O66", "method": "Quenched from the melt with the learned potential PET-MAD, which also gave the vibrations, and relaxed with its cell in r²SCAN (our DFT code). The gap with vibrations is from one snapshot, so its difference from the gap at rest is noisy. A gap is at Γ. It passes over one filled level for every 20 anions, and up to as many empty ones that are spread over fewer than ten atoms. The optical permittivity is from r²SCAN in VASP.", "check_against_measurements": {"summary": "This method failed its check, against internal photoemission from one group on 12 channels and photoemission from seven groups on silicon. Between channels, a change in the insulator's conduction edge over the channel's valence edge was 0.68 eV off (root mean square), where 0.5 was allowed and predicting no change gives 0.70. A change of insulator was 0.69 eV off for electrons, against 0.64, and 0.87 for holes, against 0.92. Without silica, both were about twice as far off as predicting no change. Against internal photoemission, the conduction edges of insulators other than silica lay 0.5 eV too low on silicon, on average, and 0.5 eV too high on germanium. Barriers for holes were 0.7 eV too high on average, and Al₂O₃'s and HfO₂'s on silicon 0.9 to 2.3 eV too high. Nine of the alloy channels weren't compared, SiGe among them. The channel's gap, which the barrier for electrons subtracts, is unchecked, as are the density, the permittivity and the bonds.", "properties": {}}, "caveats": ["By our own rule, a cell is partly crystallised if its cations' strongest Bragg peak is over half a perfect crystal's. Glassy ones have 0.15 to 0.4 of it, and some lie between.", "The hybrid's gaps of these glasses can miss those of real films by about 2 eV either way. Silica's is 9.9 eV against a measured 8.9 (Afanas'ev and Stesmans, 2000)."], "quench_ps": 14.1, "partly_crystallised": false, "density_g_cm3": 3.334, "optical_permittivity_zz": 2.991, "gap_ev": {"r2scan": 3.023, "hse06": 4.042, "dielectric_dependent_pbe0": 5.571, "dielectric_dependent_pbe0_with_vibrations": 5.361}, "cations": {"Ga": {"anions_around": 4.083, "median_bond_angstrom": 1.865}, "Mg": {"anions_around": 4.333, "median_bond_angstrom": 2.009}}, "largest_force_left_ev_angstrom": 0.064, "structure_from_learned_potential": {"lattice_angstrom": [[11.524, 0.0, 0.0], [0.0, 11.524, 0.0], [0.0, 0.0, 11.524]], "sites_fractional": [["Ga", 0.1944, 0.7781, 0.6558], ["Mg", 0.8784, 0.277, 0.3572], ["O", 0.3953, 0.5647, 0.8023], ["O", 0.8393, 0.6126, 0.6333], ["Mg", 0.716, 0.4828, 0.3179], ["Ga", 0.2387, 0.4999, 0.5704], ["O", 0.6481, 0.0771, 0.4677], ["Mg", 0.5577, 0.5219, 0.7679], ["Mg", 0.2624, 0.025, 0.5476], ["O", 0.6626, 0.641, 0.8338], ["O", 0.4993, 0.6084, 0.0262], ["O", 0.0665, 0.7298, 0.7338], ["Mg", 0.857, 0.8905, 0.9228], ["O", 0.9219, 0.6891, 0.2114], ["Ga", 0.9691, 0.5653, 0.3072], ["O", 0.2723, 0.6935, 0.9736], ["Ga", 0.4308, 0.5408, 0.3176], ["O", 0.1152, 0.0669, 0.1743], ["Mg", 0.4143, 0.8578, 0.354], ["Mg", 0.1397, 0.6338, 0.857], ["O", 0.8652, 0.452, 0.853], ["O", 0.7263, 0.6494, 0.3736], ["Mg", 0.6933, 0.6273, 0.5415], ["O", 0.0929, 0.8391, 0.0718], ["O", 0.8607, 0.7284, 0.9803], ["O", 0.2683, 0.4371, 0.9921], ["O", 0.2268, 0.3038, 0.2496], ["Mg", 0.1037, 0.4512, 0.0582], ["Mg", 0.1149, 0.9947, 0.0178], ["Mg", 0.6561, 0.7822, 0.7386], ["Mg", 0.0866, 0.2396, 0.1884], ["Mg", 0.9209, 0.7614, 0.6376], ["O", 0.1719, 0.0671, 0.8784], ["O", 0.7373, 0.4822, 0.1401], ["O", 0.9232, 0.2185, 0.2007], ["Ga", 0.4865, 0.1042, 0.449], ["Mg", 0.5574, 0.2939, 0.2499], ["Mg", 0.2027, 0.4463, 0.3257], ["O", 0.4605, 0.1705, 0.3108], ["Mg", 0.8026, 0.9688, 0.6624], ["Mg", 0.6744, 0.9142, 0.1588], ["O", 0.5766, 0.7711, 0.5842], ["Mg", 0.6506, 0.9013, 0.4805], ["Mg", 0.083, 0.1046, 0.7419], ["Mg", 0.4622, 0.9107, 0.6565], ["O", 0.5817, 0.8907, 0.3166], ["O", 0.331, 0.1845, 0.0813], ["Mg", 0.3025, 0.1593, 0.2585], ["O", 0.4796, 0.2226, 0.5618], ["Mg", 0.8879, 0.2113, 0.6637], ["O", 0.9633, 0.3561, 0.6189], ["Mg", 0.4454, 0.0642, 0.0652], ["O", 0.4226, 0.9601, 0.4926], ["Mg", 0.8289, 0.6125, 0.824], ["O", 0.0695, 0.4782, 0.223], ["O", 0.9797, 0.1805, 0.4515], ["Mg", 0.6925, 0.0913, 0.303], ["O", 0.5575, 0.5286, 0.5918], ["Mg", 0.6202, 0.1465, 0.6286], ["O", 0.7347, 0.2191, 0.7166], ["Ga", 0.1601, 0.9669, 0.2907], ["O", 0.3664, 0.0485, 0.7031], ["O", 0.7196, 0.2676, 0.2878], ["O", 0.5072, 0.3455, 0.0971], ["Mg", 0.7468, 0.3342, 0.8394], ["Ga", 0.9995, 0.7145, 0.0648], ["O", 0.9476, 0.0502, 0.6545], ["Mg", 0.2263, 0.2154, 0.9501], ["Ga", 0.3025, 0.4348, 0.8049], ["O", 0.3398, 0.2802, 0.8396], ["O", 0.6593, 0.7501, 0.1291], ["Mg", 0.3398, 0.3507, 0.1289], ["O", 0.8754, 0.4507, 0.3805], ["O", 0.945, 0.0357, 0.0005], ["O", 0.3347, 0.3949, 0.6426], ["O", 0.0146, 0.6524, 0.4366], ["O", 0.317, 0.8267, 0.7431], ["O", 0.3407, 0.9387, 0.0154], ["O", 0.1499, 0.8896, 0.5488], ["O", 0.2396, 0.0663, 0.3827], ["O", 0.5269, 0.8311, 0.8487], ["O", 0.63, 0.9808, 0.6854], ["Mg", 0.5928, 0.984, 0.8502], ["Mg", 0.1337, 0.7729, 0.4156], ["O", 0.6078, 0.0778, 0.1496], ["Mg", 0.6033, 0.7311, 0.9705], ["Mg", 0.3435, 0.2184, 0.6776], ["Mg", 0.3928, 0.7246, 0.8544], ["O", 0.7104, 0.9589, 0.9747], ["O", 0.594, 0.3951, 0.8757], ["O", 0.5504, 0.4387, 0.3444], ["Mg", 0.0043, 0.3986, 0.7807], ["Mg", 0.3092, 0.9724, 0.8452], ["O", 0.8076, 0.9646, 0.2533], ["O", 0.0265, 0.9049, 0.3517], ["O", 0.9849, 0.2279, 0.8107], ["O", 0.2649, 0.6621, 0.5613], ["O", 0.5441, 0.1232, 0.929], ["Mg", 0.5997, 0.4709, 0.0318], ["O", 0.2563, 0.8342, 0.2775], ["Mg", 0.8736, 0.8187, 0.3442], ["Mg", 0.6067, 0.7268, 0.2881], ["Ga", 0.9507, 0.1932, 0.9609], ["Mg", 0.7992, 0.3206, 0.1403], ["O", 0.8351, 0.8776, 0.5129], ["O", 0.076, 0.2817, 0.021], ["Mg", 0.9862, 0.0017, 0.4942], ["O", 0.4593, 0.6888, 0.3673], ["Mg", 0.7869, 0.6438, 0.1153], ["O", 0.1225, 0.4273, 0.4823], ["Mg", 0.2599, 0.8136, 0.0954], ["Ga", 0.0803, 0.2769, 0.5334], ["Mg", 0.4481, 0.6558, 0.543], ["Ga", 0.3487, 0.5696, 0.0391], ["O", 0.179, 0.177, 0.6143], ["O", 0.788, 0.2345, 0.9894], ["O", 0.8206, 0.8359, 0.763], ["O", 0.3294, 0.5222, 0.197], ["O", 0.3395, 0.4809, 0.4344], ["Ga", 0.6839, 0.1138, 0.0139], ["O", 0.1537, 0.4866, 0.7628], ["Mg", 0.9447, 0.509, 0.5358], ["O", 0.0511, 0.5884, 0.9887], ["Mg", 0.9371, 0.0446, 0.1828], ["Mg", 0.4717, 0.3948, 0.5216], ["Mg", 0.4832, 0.2808, 0.9345]]}, "structure_after_r2scan": {"lattice_angstrom": [[11.739, -0.097, -0.07], [-0.097, 11.374, 0.012], [-0.07, 0.012, 11.414]], "sites_fractional": [["Ga", 0.1902, 0.7761, 0.6571], ["Mg", 0.8809, 0.2789, 0.3575], ["O", 0.3988, 0.5635, 0.8073], ["O", 0.8345, 0.6148, 0.6315], ["Mg", 0.7158, 0.4812, 0.3177], ["Ga", 0.2396, 0.499, 0.5717], ["O", 0.6455, 0.0798, 0.4681], ["Mg", 0.5571, 0.5249, 0.7682], ["Mg", 0.2641, 0.0223, 0.5493], ["O", 0.6647, 0.6432, 0.8375], ["O", 0.4974, 0.6111, 0.0312], ["O", 0.0625, 0.728, 0.7337], ["Mg", 0.8503, 0.8915, 0.9241], ["O", 0.9247, 0.6866, 0.2113], ["Ga", 0.9731, 0.5627, 0.3078], ["O", 0.2704, 0.6903, 0.9741], ["Ga", 0.4339, 0.5389, 0.3144], ["O", 0.1087, 0.0662, 0.1756], ["Mg", 0.413, 0.8583, 0.3494], ["Mg", 0.1387, 0.6344, 0.8589], ["O", 0.8672, 0.4529, 0.8445], ["O", 0.7251, 0.6527, 0.3711], ["Mg", 0.6897, 0.6288, 0.5399], ["O", 0.0979, 0.8359, 0.0671], ["O", 0.8645, 0.7286, 0.9803], ["O", 0.2677, 0.4334, 0.9914], ["O", 0.2292, 0.3025, 0.2504], ["Mg", 0.109, 0.4494, 0.0617], ["Mg", 0.1004, 0.9947, 0.0173], ["Mg", 0.6565, 0.7851, 0.7369], ["Mg", 0.0841, 0.2414, 0.1981], ["Mg", 0.918, 0.7645, 0.6382], ["O", 0.1715, 0.0618, 0.8818], ["O", 0.7359, 0.4842, 0.1379], ["O", 0.9208, 0.2217, 0.1977], ["Ga", 0.4862, 0.1025, 0.4475], ["Mg", 0.5598, 0.2897, 0.2469], ["Mg", 0.2088, 0.4475, 0.3257], ["O", 0.4594, 0.1656, 0.3058], ["Mg", 0.8019, 0.9727, 0.6599], ["Mg", 0.6739, 0.9188, 0.1575], ["O", 0.5759, 0.7688, 0.5817], ["Mg", 0.6454, 0.902, 0.4807], ["Mg", 0.0832, 0.1025, 0.7435], ["Mg", 0.4595, 0.906, 0.6602], ["O", 0.579, 0.8947, 0.3125], ["O", 0.3306, 0.1789, 0.0827], ["Mg", 0.3014, 0.156, 0.2578], ["O", 0.4789, 0.2213, 0.5623], ["Mg", 0.8892, 0.2149, 0.6728], ["O", 0.9672, 0.3545, 0.6148], ["Mg", 0.4513, 0.0675, 0.0712], ["O", 0.4229, 0.9565, 0.4931], ["Mg", 0.8282, 0.6156, 0.8241], ["O", 0.0722, 0.4748, 0.2266], ["O", 0.9907, 0.1787, 0.437], ["Mg", 0.6961, 0.0932, 0.306], ["O", 0.5573, 0.5267, 0.592], ["Mg", 0.6194, 0.1479, 0.6298], ["O", 0.737, 0.2184, 0.7177], ["Ga", 0.1566, 0.9643, 0.2912], ["O", 0.3689, 0.0469, 0.7062], ["O", 0.7215, 0.2728, 0.2907], ["O", 0.5048, 0.3462, 0.0957], ["Mg", 0.745, 0.3391, 0.8383], ["Ga", 0.001, 0.7113, 0.0635], ["O", 0.9469, 0.0548, 0.6517], ["Mg", 0.225, 0.2144, 0.9539], ["Ga", 0.3027, 0.4341, 0.8059], ["O", 0.3385, 0.2774, 0.8416], ["O", 0.6629, 0.753, 0.1264], ["Mg", 0.3412, 0.3475, 0.1299], ["O", 0.8746, 0.452, 0.3796], ["O", 0.9381, 0.036, 0.0014], ["O", 0.3358, 0.3941, 0.6435], ["O", 0.0161, 0.6483, 0.4408], ["O", 0.3099, 0.8255, 0.7475], ["O", 0.3607, 0.9312, 0.0163], ["O", 0.1477, 0.8901, 0.5505], ["O", 0.2409, 0.0628, 0.3833], ["O", 0.524, 0.8289, 0.8396], ["O", 0.6308, 0.9795, 0.6848], ["Mg", 0.5865, 0.9851, 0.8491], ["Mg", 0.1332, 0.7703, 0.4177], ["O", 0.6153, 0.0873, 0.1499], ["Mg", 0.5993, 0.7333, 0.9693], ["Mg", 0.3431, 0.2172, 0.6785], ["Mg", 0.389, 0.7258, 0.857], ["O", 0.7058, 0.9598, 0.9726], ["O", 0.5953, 0.3961, 0.875], ["O", 0.5509, 0.4376, 0.3412], ["Mg", 0.0072, 0.4018, 0.7803], ["Mg", 0.3093, 0.9729, 0.8502], ["O", 0.8065, 0.9655, 0.2557], ["O", 0.0246, 0.9013, 0.3515], ["O", 0.9899, 0.2285, 0.8143], ["O", 0.2624, 0.6636, 0.5602], ["O", 0.5455, 0.1266, 0.9284], ["Mg", 0.5977, 0.4741, 0.0321], ["O", 0.2533, 0.833, 0.2774], ["Mg", 0.8703, 0.8162, 0.3459], ["Mg", 0.606, 0.7286, 0.2844], ["Ga", 0.9493, 0.1974, 0.9654], ["Mg", 0.7994, 0.3244, 0.1401], ["O", 0.8331, 0.8785, 0.512], ["O", 0.0779, 0.2791, 0.0262], ["Mg", 0.9879, 0.0029, 0.4925], ["O", 0.461, 0.6901, 0.362], ["Mg", 0.7878, 0.6478, 0.1154], ["O", 0.1311, 0.4218, 0.4794], ["Mg", 0.2618, 0.8153, 0.0938], ["Ga", 0.0832, 0.274, 0.5317], ["Mg", 0.4468, 0.6512, 0.5375], ["Ga", 0.3496, 0.5678, 0.0383], ["O", 0.1793, 0.1743, 0.6162], ["O", 0.7899, 0.2386, 0.987], ["O", 0.82, 0.8383, 0.7624], ["O", 0.3286, 0.5214, 0.1967], ["O", 0.3451, 0.4861, 0.4366], ["Ga", 0.685, 0.1177, 0.0098], ["O", 0.1576, 0.4878, 0.7603], ["Mg", 0.9378, 0.5118, 0.5382], ["O", 0.0499, 0.583, 0.9881], ["Mg", 0.9345, 0.046, 0.1868], ["Mg", 0.4696, 0.3935, 0.522], ["Mg", 0.4828, 0.2826, 0.9317]]}, "run_times": ["r²SCAN and HSE06 on the channel's crystal in our DFT code (8 atoms): 26 s on 16 vCPUs (Intel Xeon).", "melt, quench and vibrations of the glass with PET-MAD, 6 runs (126 atoms): 2,726 to 3,379 s each on 4 vCPUs (AMD EPYC).", "r²SCAN relaxation of the glass in our DFT code, 6 runs (126 atoms): 96 to 227 s each on 16 vCPUs (AMD EPYC).", "levels of the glass in our DFT code, once with HSE06 and twice with dielectric-dependent PBE0, 6 runs (126 atoms): 321 to 551 s each on 16 vCPUs (AMD EPYC).", "melt and quench of the insulator on the channel with PET-MAD, 10 runs (251 atoms): 647 to 2,565 s each on 16 vCPUs (AMD EPYC, Intel Xeon).", "r²SCAN relaxation of the stack in our DFT code, 10 runs (251 atoms): 92 to 632 s each on 16 vCPUs (AMD EPYC, Intel Xeon)."]}